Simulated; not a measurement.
{"formula": "RbI", "space_group": "Fm-3m", "property": "the optical frequencies, with the atoms that move in each", "method": {"name": "lattice dynamics at Γ, starting from the crystal as relaxed in vdW-DF2", "program": "VASP 6.6.1", "run_in": "vdW-DF2", "as_run": ["VASP calculated the vibrations at Γ from displacements in vdW-DF2, for the relaxed crystal."], "in_general": "The harmonic frequencies at the zone centre of the primitive cell are calculated in the ground state's own method and magnetic order, for a metal or an insulator. They leave out the longitudinal shift, anharmonicity and the rest of the zone, so they can't show that a crystal is stable. Against 15 or more crystals' measurements, r²SCAN's and HSE06's highest frequency was typically 2 or 3% off, more if soft. Our DFT code gives the force constants, or VASP the forces on displaced atoms, from which our own scripts take them. The scripts impose the crystal's symmetry and the acoustic sum rule, and find the modes."}, "notes": ["VASP calculated the vibrations at Γ from displacements in vdW-DF2, for the relaxed crystal."], "structure": {"cell": {"a": 7.475}, "sites": [["Rb", "4a", 0, 0, 0], ["I", "4b", 0.5, 0.5, 0.5]], "relaxed_in": "vdW-DF2", "starting_structure": "a measured one from the Crystallography Open Database"}, "values": {"lowest_optical_vibration_at_Γ_in_cm⁻¹": 77, "highest_vibration_at_Γ_without_the_longitudinal_shift_in_cm⁻¹": 77}, "notes_on_the_results": {"notes": ["Optical vibrations at Γ in cm⁻¹: 77 (×3). Its kinetic energy is 60% Rb and 40% I. In a polar crystal these are the transverse frequencies.", "Each element's frequency in cm⁻¹, if one of its atoms moved in every primitive cell, all in step, with the other atoms held, as a root mean square over sites and directions: Rb 59 and I 49. The root mean square of all the frequencies at Γ, with the three acoustic ones as zero, is 54 cm⁻¹."]}, "run_times": {"this_calculation": ["VASP, vdW-DF2 forces in one displaced cell for Γ phonons, 2 runs (2 atoms, 5×5×5 k-mesh): 38 to 40 s each on 16 vCPUs."]}}